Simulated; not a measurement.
{"formula": "Cd4SeS3", "space_group": "Pmn2_1", "property": "point defect", "of": {"defect": "interstitial S"}, "method": {"name": "HSE06 supercell at one k-point, with the atoms held where r²SCAN+rVV10 left them after a search in PBEsol, and corrected for its size", "program": "VASP 6.6.1, with our DFT code for the band gap and the permittivities, and pydefect 0.10.1 for the correction"}, "notes": ["Charges from +2 to −2 were calculated, in a supercell of 48 atoms whose images lie 9.9 Å apart. There, at one mean-value k-point, away from Γ, VASP relaxed 16 defect structures with PBEsol, and then, with r²SCAN+rVV10, the best at each charge that the defect held. A relaxation stops, often at its first step in the second functional, once it is predicted to gain under 4 meV more in the first or 8 meV in the second, and that gain is counted. One that runs out of steps may have up to 50 meV left. The size correction (after Kumagai and Oba) uses a static permittivity of 8.8 to 9.4 by axis.", "Each charge's spin was chosen at a k-point that splits degenerate levels, and in PBEsol unless another came close there, so a higher one may be the true one. Only its likeliest places were calculated, so a lower one may have been missed. Only the nearest neighbours are listed, so longer bonds may be left out.", "The remaining notes are on the crystal's structure and ground state.", "The gap in r²SCAN+rVV10 is typically 20 to 30% too narrow, by our tests."], "caution": "Some of these results are doubtful; see the notes after them.", "structure": {"cell": {"a": 8.371, "b": 7.25, "c": 6.812}, "sites": [["Cd", "2a", 0, 0.163, 0], ["Cd", "2a", 0, 0.8217, 0.4838], ["Cd", "4b", 0.2439, 0.6624, 0.9828], ["Se", "2a", 0, 0.1649, 0.6116], ["S", "2a", 0, 0.8295, 0.1113], ["S", "4b", 0.2491, 0.3342, 0.1104]], "relaxed_in": "r²SCAN+rVV10", "starting_structure": "a calculated one from the Alexandria database"}, "values": {"host_band_gap_eV": 2.04, "stable_charges": [2, 1, 0], "transition_levels": [{"charges": "+2/+1", "above_valence_band_eV": 0.44, "below_conduction_band_eV": 1.6}, {"charges": "+1/0", "above_valence_band_eV": 0.5, "below_conduction_band_eV": 1.54}]}, "ground_state": {"method": "r²SCAN+rVV10", "program": "our DFT code", "energy_above_hull_meV_per_atom": 2, "magnetic_order": "none"}, "notes_on_the_results": {"notes": ["VASP then ran HSE06 on four of the defect's structures and on the perfect cell, with the atoms held. Those are the states that were stable in r²SCAN or might become so, and the hybrid hasn't tested any other charge. The valence-band top is the perfect cell's highest level, moved by r²SCAN's step from its k-point to the true top, and the gap of 2.0 eV is HSE06's by our DFT code.", "As the Fermi level rises through the gap, the defect's charge goes from +2 to +1, then 0. (+2/+1) lies 0.44 eV above the valence-band top and 1.60 eV below the conduction-band bottom. (+1/0) lies 0.50 eV above the valence-band top and 1.54 eV below the conduction-band bottom. No negative state was found to be stable in the gap (though the crossing (0/−2) lies only 0.41 eV inside the conduction band).", "Counting from the valence-band top, the study from r²SCAN+rVV10's energies, in the same gap, has (+2/+1) at 0.23 eV; (+1/0) at 0.52 eV.", "At a charge of 0, it has 1 S at 2.08 Å and 2 Cd at 2.50 to 2.54 Å, and one S atom has moved 1.1 Å away from it. At a charge of +1, with one unpaired electron and 76% of the atoms' spin on two S, it has 1 S at 2.02 Å, and one S atom has moved 1.0 Å away from it. At a charge of +2, it has 1 S at 2.08 Å and 1 Se at 2.28 Å, and one Cd atom has moved 0.9 Å away from it.", "The charge +1 is stable by only 0.03 eV, which is within this method's error, so it may not be stable at all."], "on_the_method": {"known_error": "This sort of defect wasn't checked systematically, but donors' levels deeper than 0.1 eV were 0.3 eV from measured ones on average, and anion vacancies' 0.5 eV."}}, "run_times": {"this_property": ["Our DFT code, r²SCAN single point, 2 runs (16 atoms): 15 s (24 k-points) and 40 s (96 k-points) on 4 vCPUs (AMD EPYC).", "Our DFT code, r²SCAN single point with band energies (16 atoms, 24 k-points, bands at 72 k-points): 18 s on 16 vCPUs (AMD EPYC).", "Our DFT code, r²SCAN single point with band energies (16 atoms, 24 k-points, bands at 5 k-points): 21 s on 4 vCPUs (AMD EPYC).", "Our DFT code, HSE06 single point (16 atoms, 36 k-points): 2.8 min on 16 vCPUs (AMD EPYC).", "Our DFT code, r²SCAN single point with band energies (16 atoms, 54 k-points, bands at 4 k-points): 33 s on 4 vCPUs (Intel Xeon Platinum 8259CL).", "Our DFT code, r²SCAN DFPT Γ-point phonons, permittivity and Born charges with their ground state (16 atoms, 36 k-points, 100-point k-mesh for the density and further k-points of its own for the field's response): 7.2 min on 4 vCPUs (Intel Xeon 6975P-C).", "pydefect, finite-size charge corrections, 18 runs: 2 to 4 s each on 4 vCPUs, summing to 40 s.", "Its runs, timed or not, include those on the perfect crystal, and the semilocal search for the defect's structures."]}}